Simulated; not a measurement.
{"formula": "Sr2CuUS5", "space_group": "Cmc2_1", "property": "orbital make-up of the electronic states", "method": {"name": "r²SCAN, with Löwdin's projections of the states", "program": "our DFT code", "known_error": "In our tests on 61 crystals, our DFT code and VASP agreed within 0.05 eV on a centre and 1 point on a share nine times in ten, but another choice of orbitals often changes a share by 10 to 60% of itself, and typically moves a centre by 0.1 eV, or by 0.3 for an early metal's d and 0.7 for a metal's p."}, "notes": ["Our DFT code projects the states on free atoms' orbitals, made orthogonal by Löwdin's method, and our own script averages over energy, so counts and shares are approximate.", "A shell's centre is the mean energy of the middle 80% of its filled states, over all its element's atoms, and its marks are the means around their 10% and 90% points. Its count includes its share of the bonds, so a formally empty shell has one too.", "Energies are from the valence-band top, and states are counted down to −12 eV, or −17 for U 6d and S 3p. A shell may have gaps between its marks, so its centre is a mean and needn't be a level. Weight in a distant band can pull a mark far out, and the centre too.", "In reality the 5f states of U are much changed by spin–orbit coupling and by correlation, which are left out, so their figures are only a rough guide.", "The shares of the highest filled and the lowest empty state are means over any states that are degenerate with them. Those within 0.3 eV can differ, since a flatter band nearby can outweigh that state.", "The rest of the states lies in shells that aren't named, such as most elements' outer s, or in no orbital, as between the atoms. Most metals' empty p shells aren't projected on, so their neighbours' counts and shares take in part of that weight.", "The empty d shell of Sr is projected on for the shares, and not for the counts.", "The d shells of Sr and U are wide enough to take in part of the neighbours' states, so their weight in the filled states can be too high.", "The remaining notes are on the crystal's structure and ground state.", "A partly filled 5f shell has several states in r²SCAN, and a calculation can end in one that is up to 0.1 eV per atom above the lowest, with another gap and another ranking of the magnetic orders.", "The ground state's moments on uranium are the spins alone, without the orbital moments that spin–orbit coupling brings. The real moments on uranium, and their order, may be quite different, or they may vanish.", "r²SCAN puts the filled 5f levels of uranium too high and the empty ones too low, so the real gap may be much wider than r²SCAN's.", "The ground state's band edges weren't searched for again with spin–orbit coupling, so its gap with that may be too wide. The ground state's two gaps alone don't show whether spin–orbit coupling has inverted the bands.", "r²SCAN can choose the wrong magnetic order, or give one to a crystal that really has none."], "structure": {"cell": {"a": 4.028, "b": 17.028, "c": 12.413}, "sites": [["Sr", "4a", 0, 0.1062, 0], ["Sr", "4a", 0, 0.1138, 0.3548], ["Cu", "4a", 0, 0.4332, 0.2596], ["U", "4a", 0, 0.1997, 0.6658], ["S", "4a", 0, 0.0511, 0.6651], ["S", "4a", 0, 0.2938, 0.0216], ["S", "4a", 0, 0.3013, 0.31], ["S", "4a", 0, 0.352, 0.6749], ["S", "4a", 0, 0.5006, 0.417]], "relaxed_in": "r²SCAN", "starting_structure": "a calculated one from the Alexandria database"}, "values": {"filled_shells": {"Cu 3d": {"electrons_per_atom": 9.7, "centre_eV": -2.07, "lower_mark_eV": -3.7, "upper_mark_eV": -0.7}, "U 6d": {"electrons_per_atom": 2.7, "centre_eV": null, "lower_mark_eV": null, "upper_mark_eV": -2.2}, "U 5f": {"electrons_per_atom": 2.8, "centre_eV": -1.53, "lower_mark_eV": -3.2, "upper_mark_eV": -0.6}, "S 3p": {"electrons_per_atom": 4.8, "centre_eV": -2.9, "lower_mark_eV": -4.4, "upper_mark_eV": -1.1}}, "shares_within_0.3_eV_of_the_valence_band_top_percent": {"S 3p": 44, "Cu 3d": 33, "U 5f": 14, "U 6d": 3, "Sr 4d": 3, "the rest": 2}, "shares_within_0.3_eV_of_the_conduction_band_bottom_percent": {"U 5f": 82, "S 3p": 9, "U 6d": 3, "Cu 3d": 2, "Sr 4d": 2, "the rest": 2}, "shares_of_the_highest_filled_state_percent": {"S 3p": 45, "Cu 3d": 28, "U 5f": 18, "U 6d": 4, "Sr 4d": 2, "the rest": 3}, "shares_of_the_lowest_empty_state_percent": {"U 5f": 75, "U 6d": 10, "S 3p": 7, "Cu 3d": 3, "Sr 4d": 2, "the rest": 2}}, "ground_state": {"method": "r²SCAN", "program": "our DFT code", "energy_above_hull_meV_per_atom": 0, "magnetic_order": "antiferromagnetic"}, "notes_on_the_results": {"notes": ["Part of U 6d lies far down, among the s bands, which pull its lower mark down to −13.0 eV, and can pull its centre too, which comes out at −5.29 eV, so neither is given as a value."]}, "run_times": {"this_property": ["Our DFT code, r²SCAN single point with density of states, 2 runs (36 atoms, 48 k-points, 245-point k-mesh for the density of states, spin-polarised): 20 to 26 min each on 16 vCPUs (Intel Xeon).", "Of these, the runs added for the analysis of the shells (methods run: r²SCAN) used 6.9 vCPU-hours.", "Of these, the runs added for the analysis of the band edges (methods run: r²SCAN) used 5.4 vCPU-hours.", "A calculation may also rest on runs that weren't added for it."]}}